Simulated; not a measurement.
{"formula": "UCo4B", "space_group": "P6/mmm", "property": "optical response and colour of a metal", "method": {"name": "r²SCAN", "program": "dft", "known_error": "In our tests on 21 metals, its reflectance near 633 nm missed the measured one by 4 percentage points in the median, but by 19 to 28 in copper, TiN and AuAl₂, and in an earlier test by 38 in VN."}, "notes": ["The spectrum is that of independent particles, without local fields or spin–orbit coupling. The free electrons' damping isn't calculated, but taken as 0.1 eV. The transitions between bands are smeared by 0.1 eV, and their lifetimes, which would smooth peaks and dips, are left out.", "A reflectance is a flat surface's at normal incidence, and the colour is that of its mirror reflection in daylight. They and ε are means over polarisations. The film is free-standing and has that mean ε, and the sunlight is AM1.5G. The sphere is far smaller than the wavelength, and a value for a range is a mean over photon energy.", "These are the figures of the magnetic order that is given, and can change much with that order. The plasma energy and colour can be far off if the moments are false. Correlation, which makes the electrons of a narrow f band heavier, is left out, so the real plasma energies are probably lower. r²SCAN misplaces the f levels of uranium, so the transitions from or to them are unreliable.", "The lowest plasmon is taken as the first energy at which ε₁ rises through zero with an ε₂ under 2, or under 5 if that zero is sharp. The strongest peak of energy loss can lie far higher. Over 8 eV ε₁ often grazes zero, so the plasmon can be many eV wide, and another zero could have counted. Its energy hasn't been tested against measurement.", "The remaining notes are on the crystal's structure and ground state.", "r²SCAN puts the magnetic metals Cr, Fe and Co too low in energy beside many of their compounds, so one that has been made can seem unstable, most of all where that element is among its competing phases.", "A partly filled 5f shell has several states in r²SCAN, and a calculation can end in one that is up to 0.1 eV per atom above the lowest, with another gap and another ranking of the magnetic orders. In our tests, r²SCAN's volumes for metals with moments on uranium ran from 4% too small to 7% too large.", "DFT can miss strong correlation in the 5f bands of uranium, so the real states at the Fermi level may be quite different.", "r²SCAN can give a metal moments that are too large, or that the real one lacks, and can choose the wrong order."], "caution": "The crystal's structure or ground state is in some doubt; see the notes after the results.", "structure": {"cell": {"a": 4.927, "c": 6.821}, "sites": [["U", "1a", 0, 0, 0], ["U", "1b", 0, 0, 0.5], ["Co", "2c", "1/3", "2/3", 0], ["Co", "6i", 0.5, 0, 0.2904], ["B", "2d", "1/3", "2/3", 0.5]], "relaxed_in": "r²SCAN", "starting_structure": "a calculated one from the Materials Project"}, "values": {"unscreened_plasma_energy_of_free_electrons_eV": 3.29, "least_unscreened_plasma_energy_over_polarisations_eV": 2.79, "polarisation_of_plasmon_and_onset": "along c", "lowest_plasmon_eV": 15.8, "interband_onset_eV": null, "reflectance_percent": {"450 nm": 59, "550 nm": 59, "633 nm": 61, "650 nm": 60}, "permittivity_at_633_nm": {"ε1": 0.06, "ε2": 32}, "interband_ε2": {"0.5 eV": 67, "0.75 eV": 51, "1 eV": 41, "1.25 eV": 46, "1.5 eV": 35, "2 eV": 31, "3 eV": 19, "5 eV": 8.3}, "colour_CIELAB": {"L*": 82, "a*": 1, "b*": 1, "C*": 1}, "sunlight_absorbed_by_an_opaque_piece_percent": 38, "daylight_through_a_10_nm_film_percent": 15, "width_of_hyperbolic_range_eV": 0.0, "absorption_of_a_small_sphere_in_water_um2_per_um3": {"400 to 700 nm": 11, "700 to 1350 nm": 3.6}, "mean_interband_ε2_from_800_to_2500_nm": 47}, "ground_state": {"method": "r²SCAN", "program": "dft", "energy_above_hull_meV_per_atom": 12, "magnetic_order": "ferrimagnetic"}, "notes_on_the_results": {"notes": ["The free electrons' plasma energy is 3.29 eV (2.8 across c and 4.1 along c). The plasmon is given for light polarised along c, where the crystal conducts best. That polarisation's ε₁ first rises through zero at 0.83 eV, but with an ε₂ of 36 that is too damped to count as a plasmon. The lowest zero that is sharp, or has little loss, is the plasmon at 15.80 eV.", "For light polarised along c, the ε₂ of the transitions between bands is already over 1 at 0.3 eV, the lowest energy that is looked at, so no onset is given. A clear window, in which it stays under 1 just above the plasmon, is looked for only where the plasmon lies under 5 eV.", "At 633 nm, by axis, ε is 0.80 + 31i across c and −1.4 + 33i along c.", "The absorption of a small sphere of it in water has no strong, clear peak between 0.5 and 5 eV, but rises to 64 μm² per μm³ by 5 eV. The sphere's plasmon needs ε₁ near −3.5 and a small ε₂.", "From 1.24 eV to 1.82 eV, ε₁ is negative for one polarisation and positive for another, and that is the widest of several such stretches. But to count as hyperbolic it has to be larger in size than ε₂ in both, and no such range is 0.05 eV wide. Within that stretch it comes nearest at 1.41 eV, where ε is 4.9 + 35i across c and −5.8 + 40i along c.", "The remaining notes are on the crystal's structure and ground state.", "The ground state's moments on uranium are the spins alone, without the orbital moments that spin–orbit coupling brings. The real moments on uranium, and their order, may be quite different, and in many such metals they vanish."]}, "run_times": {"this_property": ["r²SCAN single point with independent-particle optics (12 atoms, 800 k-points, 111 empty bands, spin-polarised): 25 min on 16 vCPUs (AMD EPYC)."]}}